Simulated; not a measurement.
{"formula": "Cu3MgNi4O12", "space_group": "Im-3", "property": "magnetocrystalline anisotropy and orbital moments", "method": {"name": "r²SCAN with spin–orbit coupling, by second variation with a local stand-in for r²SCAN's exchange–correlation kernel in the spins' response", "program": "dft", "known_error": "On 20 ferromagnetic metals in our tests, given their measured structures and orders, it had the measured easy direction for 15 and the anisotropy constant within a factor of two for 10, but another order can reverse its sign."}, "notes": ["The finest k-mesh has 216 points, with 106 empty bands and a smearing of 0.1 eV.", "By its cubic symmetry the crystal has no anisotropy of second order.", "The remaining notes are on the crystal's structure and ground state.", "r²SCAN+U can choose the wrong magnetic order, or give one to a crystal that really has none."], "caution": "The crystal's structure or ground state is in some doubt; see the notes after the results.", "structure": {"cell": {"a": 7.116}, "sites": [["Cu", "6b", 0, 0.5, 0.5], ["Mg", "2a", 0, 0, 0], ["Ni", "8c", 0.25, 0.25, 0.25], ["O", "24g", 0, 0.1721, 0.3054]], "relaxed_in": "r²SCAN+U (U = 3 eV on Cu and 2.4 eV on Ni)", "starting_structure": "a calculated one from the Alexandria database"}, "values": {"anisotropy_constant_MJ_per_m3": null}, "ground_state": {"method": "r²SCAN+U", "program": "dft", "energy_above_hull_meV_per_atom": 128, "magnetic_order": "ferromagnetic"}, "notes_on_the_results": {"notes": ["None of the figures below is given as a value, since it is an oxide or a halide that comes out as a metal, which is often false and then spoils the anisotropy.", "Spin–orbit coupling is added to the collinear state by second variation. In r²SCAN the spin moments within atomic spheres are Cu 0.05, Ni 0.74 μB. This calculation leaves out the U, so its moments and gap differ from the ground state's. The net spin moment gives μ₀M = 0.19 T.", "Orbital moments within atomic spheres, in second variation, with the spins along a, and positive where parallel to the atom's spin: Cu 0.002; Ni 0.029 μB.", "The remaining notes are on the crystal's structure and ground state.", "The crystal comes out as a metal with its U, which suits insulators: a U favours moments, and an order of charges or orbitals that would open a gap can be missed."]}, "run_times": {"this_property": ["r²SCAN single point with force-theorem magnetic anisotropy, 2 runs (20 atoms, 6×6×6 k-mesh, spin-polarised): 20 to 30 s each on 16 vCPUs."]}}